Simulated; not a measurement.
{"formula": "Cs6SF4", "space_group": "Cmcm", "property": "effective masses", "method": {"name": "r²SCAN+rVV10 without spin–orbit coupling or phonons, as the bare bands' conductivity masses, averaged over each edge's carriers at 300 K", "program": "The DFT code and BoltzTraP2 26.3.1", "known_error": "We have no test on bands as narrow as its holes', whose masses depend strongly on the functional, and whose real carriers often hop as small polarons, while in our tests the electrons' masses of 12 semiconductors were 8% off HSE06's."}, "notes": ["A carrier's mass is the harmonic mean over directions.", "The distance to the next band is the least at one k-point, among the states within 0.1 eV of the edge.", "Values are capped at 50 mₑ. A heavier mass is only rough, and the interpolation's noise can make it far too light.", "Coordinates of k are in the reciprocal axes of the conventional cell.", "The remaining notes are on the crystal's structure and ground state.", "The gap in r²SCAN+rVV10 is typically 20 to 30% too narrow, by our tests."], "values": {"electron_mass_mₑ": 0.49, "electron_masses_by_direction_mₑ": {"along a": 0.46, "along c": 0.5, "along b": 0.53}, "electron_density_of_states_mass_mₑ": 0.48, "effective_density_of_conduction_states_at_300_K_per_cm3": 8.4e+18, "conduction_bottom_at": "Γ", "distance_to_the_next_conduction_band_eV": 0.13, "hole_mass_mₑ": 4.2, "hole_masses_by_direction_mₑ": {"along a": 1.4, "along b": "over 50", "along c": "over 50"}, "hole_density_of_states_mass_mₑ": 7.3, "effective_density_of_valence_states_at_300_K_per_cm3": 5e+20, "valence_top_at": "zone-boundary point k = (0, 1, 0)", "distance_to_the_next_valence_band_eV": 0.0}, "structure": {"cell": {"a": 4.458, "b": 13.67, "c": 21.598}, "sites": [["Cs", "4a", 0, 0, 0], ["Cs", "4c", 0, 0.1639, 0.25], ["Cs", "8f", 0, 0.2676, 0.5848], ["Cs", "8f", 0, 0.4582, 0.156], ["S", "4c", 0, 0.8421, 0.25], ["F", "8f", 0, 0.0991, 0.1206], ["F", "8f", 0, 0.363, 0.0371]], "relaxed_in": "r²SCAN+rVV10", "starting_structure": "a calculated one from the Alexandria database"}, "ground_state": {"method": "r²SCAN+rVV10", "program": "dft", "energy_above_hull_meV_per_atom": 25, "magnetic_order": "none"}, "notes_on_the_results": {"notes": ["Holes, whose edge lies at the zone-boundary point k = (0, 1, 0): 1.41 mₑ along a, 81 along b and 13000 along c, with a harmonic mean of 4.15. Their density-of-states mass, with all bands and valleys, is 7.34 mₑ. Two bands meet at the edge, to within 5 meV."]}, "run_times": {"this_property": ["r²SCAN+rVV10 single point with band energies, 6 runs (22 atoms, 20 k-points): from 9 s (bands at 28 k-points) to 54 s (bands at 320 k-points) on 16 vCPUs (AMD EPYC), summing to 2.4 min.", "BoltzTraP2, band interpolation and Boltzmann transport (22 atoms, 8 bands, 259 irreducible k-points): 14 s on 4 vCPUs (AMD EPYC).", "Together these used 40 vCPU-minutes."]}}